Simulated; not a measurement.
{"formula": "C9H12INO3", "space_group": "P2_1", "property": "band gap under pressure", "method": {"name": "r²SCAN+rVV10, from cells of slightly less and more volume with the shape and atoms relaxed, at 0 K", "program": "dft", "known_error": "In our tests of r²SCAN on nine mostly stiff crystals without moments, the gap's dE/d ln V was on average 1.0 eV from the measured one and its dE/dP 7 meV per GPa, though a soft crystal's error per GPa can be many times that."}, "notes": ["Its molecules, chains or layers are only weakly bound to one another, so the modulus, and any slope per GPa, is rough.", "The slopes leave out spin–orbit coupling, which can change them.", "The remaining notes are on the crystal's structure and ground state.", "In a crystal of molecules, the gap in r²SCAN+rVV10 was typically 35 to 45% narrower than by G₀W₀ in our tests."], "structure": {"cell": {"a": 6.143, "b": 5.253, "c": 16.278, "beta": 96.08}, "sites": [["C", "2a", 0.0081, 0, 0.1163], ["C", "2a", 0.042, 0.299, 0.2303], ["C", "2a", 0.1242, 0.1891, 0.1621], ["C", "2a", 0.1587, 0.7135, 0.7475], ["C", "2a", 0.1578, 0.5146, 0.2774], ["C", "2a", 0.1922, 0.4206, 0.8606], ["C", "2a", 0.2085, 0.4631, 0.3706], ["C", "2a", 0.2767, 0.5245, 0.7921], ["C", "2a", 0.4252, 0.3209, 0.3897], ["H", "2a", 0.0739, 0.9178, 0.0631], ["H", "2a", 0.0526, 0.6836, 0.2705], ["H", "2a", 0.0794, 0.3461, 0.3925], ["H", "2a", 0.0515, 0.7757, 0.418], ["H", "2a", 0.2275, 0.7979, 0.6951], ["H", "2a", 0.2797, 0.2531, 0.1435], ["H", "2a", 0.2786, 0.6842, 0.4766], ["H", "2a", 0.287, 0.2071, 0.5616], ["H", "2a", 0.3096, 0.4724, 0.6003], ["H", "2a", 0.3005, 0.8469, 0.3902], ["H", "2a", 0.3086, 0.5633, 0.2507], ["H", "2a", 0.433, 0.4643, 0.7738], ["O", "2a", 0.2049, 0.3663, 0.5656], ["O", "2a", 0.4218, 0.9239, 0.5651], ["O", "2a", 0.4353, 0.1053, 0.3565], ["N", "2a", 0.2112, 0.7064, 0.4166], ["I", "2a", 0.371, 0.1385, 0.9307]], "relaxed_in": "r²SCAN+rVV10", "starting_structure": "a measured one from the Crystallography Open Database"}, "values": {"gap_slope_with_pressure_meV_per_GPa": -197, "gap_slope_with_log_volume_eV": 2.98, "least_direct_gap_slope_with_log_volume_eV": 2.87, "hydrostatic_bulk_modulus_GPa": 15.1}, "ground_state": {"method": "r²SCAN+rVV10", "program": "dft", "energy_above_hull_meV_per_atom": 173, "band_gap_eV": 3.92, "band_gap_with_spin_orbit_eV": 3.84, "magnetic_order": "none"}, "notes_on_the_results": {"notes": ["With 2% less and more volume (steps of 0.02 in ln V), and the shape and atoms relaxed, the pressure changes by +0.33 and −0.27 GPa, which is a bulk modulus of 15.1 GPa. Each 1% of volume changes a by 0.20%, b by 0.15% and c by 0.67%, and the angles too.", "The r²SCAN+rVV10 gap changes by −62 meV when squeezed and by +58 meV when stretched, so dE/d ln V is 2.98 eV and dE/dP is −197.5 meV per GPa.", "The least direct gap changes by −59 meV when squeezed and by +56 meV when stretched, so its dE/d ln V is 2.87 eV and its dE/dP is −190.2 meV per GPa."]}, "run_times": {"this_property": ["r²SCAN+rVV10 relaxation in a fixed cell, 9 runs (52 atoms, 80 k-points): from 26 s (1 step) to 2.6 min (9 steps) on 16 vCPUs, summing to 13 min.", "r²SCAN+rVV10 single point with band energies, 3 runs (52 atoms, 18 k-points): from 21 s (bands at 36 k-points) to 34 s (bands at 56 k-points) on 16 vCPUs (Intel Xeon), summing to 85 s.", "Together these used 3.9 vCPU-hours."]}}